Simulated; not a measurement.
{"subject": "Diffusion of one Cu adatom on diamond(111), with one H on each top C atom", "series": ["Adatoms on diamond(111), with one H on each top C atom, in which the adatom changes"], "substrate": "The cell has C₉₆H₃₂ and one adatom, in 10.06 × 10.06 Å at 120°, and is 22.3 Å high. The slab was cut from the bulk crystal, with 3 bilayers and an H-capped back. The lowest bilayer and its H are held. Its lattice constants are r²SCAN+rVV10's. The clean slab was relaxed in each semilocal method, also from one random shake, which found nothing lower by over 0.02 eV.", "method": {"r²SCAN+rVV10": "Plane-wave PAW in the DFT code, with a cutoff of 510 eV (the middle of a smooth one), 2 × 2 k-points centred on Γ, Gaussian smearing of 0.01 eV extrapolated to zero, and a dipole correction. Spin is collinear, with a free moment. Each site and saddle is converged to 0.03 eV/Å on DFT's own forces, and each saddle's DFT curvature along its path is negative or nearly zero, unless a doubt says otherwise. Forces had an SCF tolerance of 1e-6 eV an atom, which is looser than the default. Each energy had the default, and the program's search for lower electronic states.", "rev-vdW-DF2": "Converged in the same way in the same cell, with a cutoff of 510 eV. Its points began at r²SCAN+rVV10's, and it had no search of its own for other sites or paths.", "PBEsol": "Converged in the same way in the same cell, with a cutoff of 510 eV. Its points began at r²SCAN+rVV10's, and it had no search of its own for other sites or paths.", "HSE06+D3(BJ)": "Single points on r²SCAN+rVV10's structures, at 510 eV, with the search for lower electronic states. D3 has its published weights, under which its coefficients can jump along a path, so the barriers are HSE06's without it. Only each route's highest saddle was repeated.", "search": "The learned potential PET-MAD-S v1.6.0 and then PET-OMat-S v1.0.0, corrected to this case's 64 r²SCAN+rVV10 points, proposed the structures. From 6 unlike places it found 4 sites and traced 4 paths between sites. Exchange with the surface's atoms isn't covered. Every energy here is DFT's, but which sites a saddle joins, and the stability of each point in other directions, rest on that corrected potential. Two uncorrected potentials also relaxed starts on and between the surface's caps. DFT tried 2 proposals of theirs, which gave no site under the lowest until then. Routes that stop at a minimum beneath the surface weren't sought.", "left_out": "The energies have no zero-point or thermal part, and no spin–orbit coupling. The cell is neutral, and the surface has no defects but those named."}, "known_errors": ["Against 87 measured barriers on flat faces, mostly of metals, r²SCAN+rVV10's median error is 26% (0.08 eV), more often too high than too low, which misses our mark of 20%. Between cases that share an adatom or a substrate and differ by over 0.1 eV, it has the right order in 169 of 186 pairs, with a mean error of 47% of the mean difference. The measurements have errors too, and those of different laboratories sometimes differ severalfold. Only 9 of them aren't on metals (Ge(001), Si(001), TiO2(110), graphene), and there the median error is 31% (0.09 eV), or 26% in PBEsol.", "Against 26 measured adsorption energies of metal atoms, nearly all on metals, r²SCAN+rVV10's median error is 26% (0.53 eV; always guessing the measured median gives 15%), and it binds too strongly in 21. That misses our mark of 10%.", "A harder search from other starts, begun on another potential, was made for 19 random cases of this sort (4 slower ones, on the less symmetric faces above all, had not ended, and may do worse). It changed 1 of 18 barriers by over 0.03 eV (+0.12 eV), and 3 more had a value in only one of the searches. Rearranged structures are only met by chance, and it met one over 0.1 eV below the usual search's lowest in 4 of those cases. In one its lowest site was 0.1 eV (3%) lower.", "Thicker or wider slabs of this sort weren't tried with an adatom."], "meanings": "An adsorption energy is from the clean slab and the free atom, and is negative where the atom binds. A barrier for hopping is the highest saddle on the lowest route that was found from the adatom's lowest site to a copy of it, less that site's energy. A structure counts as rearranged, and not as a site, if an atom of the slab has left its place, or if the adatom lies over 2 Å below where it would touch the slab from above (by covalent radii). Hydrogen isn't counted in that height, and at a site the hydrogens may have turned, and one may have left its atom, by up to 4.2 Å.", "doubts": ["Some of these results are doubtful; see the notes after them."], "energies_eV": {"barrier for hopping, in the easiest direction": {"r²SCAN+rVV10": 0.011, "rev-vdW-DF2": 0.006, "PBEsol": 0.012}, "adsorption energy": {"r²SCAN+rVV10": -0.482, "rev-vdW-DF2": -0.341, "PBEsol": -0.424, "HSE06+D3(BJ)": -0.345}, "adsorption energy in a structure with a surface bond to H opened": {"r²SCAN+rVV10": -0.275, "rev-vdW-DF2": 0.018, "PBEsol": -0.196}}, "not_found": ["HSE06 has no barrier for hopping in the easiest direction, as it puts the saddle's structure 0.002 eV below the site's."], "agreement_between_methods": ["The barrier for hopping spans 0.006 eV among these 3 methods.", "The adsorption energy spans 0.141 eV among these 4 methods, or 35% of their mean size.", "The adsorption energy in a structure with a surface bond to H opened spans 0.293 eV among these 3 methods, or 180% of their mean size."], "rates_per_second": {"about": "At 25, 100, 250 and 400 °C, for crossing one copy of that saddle from the site that its barrier counts from, by transition-state theory with no tunnelling or recrossing. Every method takes r²SCAN+rVV10's prefactors, which treat the adatom alone, on a held slab, as a quantum harmonic oscillator. The prefactors haven't been checked against measurements, and an error of 0.1 eV in a barrier changes a rate 49-fold at 25 °C and 5.6-fold at 400 °C.", "hopping, in the easiest direction": {"prefactor": "9.2e11, 9.2e11, 9.2e11, 9.2e11 (from vibrations of 0.7, 0.8 and 2.3 THz at the site, and 0.7 and 2.2 THz across the saddle)", "note": "The barrier is under 3 kT from 25 °C in r²SCAN+rVV10, rev-vdW-DF2 and PBEsol. The motion is then no longer by separate hops, and the rate is only a scale.", "r²SCAN+rVV10": "6.0e11, 6.5e11, 7.2e11, 7.6e11", "rev-vdW-DF2": "7.3e11, 7.6e11, 8.0e11, 8.3e11", "PBEsol": "5.8e11, 6.3e11, 7.0e11, 7.5e11", "fastest_over_slowest": "1.3, 1.2, 1.1, 1.1"}}, "routes_in_r²SCAN+rVV10": {"barrier for hopping, in the easiest direction": "Routes of this height span the whole plane. On the corrected potential one of them has 4 moves, of 0.7, 0.8, 0.6 and 0.8 Å, and advances by (1.2, 2.2) Å."}, "sites_and_saddles_in_r²SCAN+rVV10": {"lowest site": {"nearest_neighbours_A": "1 H at 2.08, 1 H at 2.10, 1 H at 2.11, 1 C at 3.00, 2 C at 3.02", "height_over_the_clean_slab's_outermost_atom_A": 1.53, "most_displaced_atom_of_the_slab": "H, by 0.02 Å", "adatom's_Bader_charge_e": -0.02, "adatom's_Hirshfeld_moment_muB": 0.75, "cell's_moment_muB": 1.0, "highest_filled_and_lowest_empty_level_at_the_sampled_k_points_from_the_vacuum_eV": {"r²SCAN+rVV10": [-4.49, -3.2], "HSE06+D3(BJ)": [-4.4, -2.78]}, "atoms_around_the_adatom_A": "Cu 0.00 0.00 0.00; H 1.22 0.70 -1.52; H -1.27 0.70 -1.52; H -0.02 -1.46 -1.52; C 1.23 0.71 -2.65; C -1.28 0.71 -2.65; C -0.02 -1.47 -2.65; H -0.02 2.88 -1.53; H 2.49 -1.46 -1.53; H -2.53 -1.46 -1.53; C -0.02 1.44 -3.12; C 1.24 -0.74 -3.12; C -1.28 -0.74 -3.12; C -0.02 2.89 -2.63; C 2.49 -1.47 -2.63; C -2.54 -1.47 -2.63; H 2.49 2.89 -1.53; H 3.75 0.71 -1.53; H -2.54 2.89 -1.53; H 1.24 -3.65 -1.53; H -3.80 0.71 -1.53; H -1.28 -3.65 -1.53"}, "saddle of the hop": {"energy_over_the_lowest_site_eV": 0.011, "nearest_neighbours_A": "1 H at 2.05, 1 H at 2.12, 1 H at 2.18, 1 C at 3.00, 1 C at 3.05, 1 C at 3.08", "height_over_the_clean_slab's_outermost_atom_A": 1.56, "most_displaced_atom_of_the_slab": "H, by 0.02 Å", "adatom's_Bader_charge_e": -0.01, "adatom's_Hirshfeld_moment_muB": 0.75, "cell's_moment_muB": 1.0, "highest_filled_and_lowest_empty_level_at_the_sampled_k_points_from_the_vacuum_eV": {"r²SCAN+rVV10": [-4.52, -3.23], "HSE06+D3(BJ)": [-4.42, -2.81]}, "adatom's_rough_share_of_the_motion_along_the_path": 1.0, "atoms_around_the_adatom_A": "Cu 0.00 0.00 0.00; H -0.05 1.34 -1.55; H 1.20 -0.81 -1.55; H -1.29 -0.81 -1.55; C -0.05 1.36 -2.67; C 1.21 -0.82 -2.67; C -1.30 -0.82 -2.67; C -0.05 -0.09 -3.16; H 2.46 1.35 -1.56; H -2.56 1.36 -1.55; H -0.05 -2.99 -1.56; C 2.47 1.36 -2.66; C -2.56 1.36 -2.66; C 1.21 2.08 -3.15; C -1.31 2.08 -3.15; C 2.47 -0.09 -3.15; C -0.05 -3.00 -2.66; H 1.21 3.53 -1.56; C -2.56 -0.09 -3.15; C 1.21 -2.27 -3.15; H -1.30 3.53 -1.55; C -1.31 -2.27 -3.15; H 3.72 -0.82 -1.55; H 2.47 -3.00 -1.55"}, "other site 1": {"energy_over_the_lowest_site_eV": 0.045, "nearest_neighbours_A": "1 H at 1.81", "height_over_the_clean_slab's_outermost_atom_A": 1.82, "most_displaced_atom_of_the_slab": "C, by 0.03 Å", "adatom's_Bader_charge_e": -0.03, "adatom's_Hirshfeld_moment_muB": 0.78, "cell's_moment_muB": 1.0, "highest_filled_and_lowest_empty_level_at_the_sampled_k_points_from_the_vacuum_eV": {"r²SCAN+rVV10": [-4.46, -3.36]}, "atoms_around_the_adatom_A": "Cu 0.00 0.00 0.00; H -0.01 -0.01 -1.81; C -0.01 -0.01 -2.95; H 1.25 2.16 -1.81; H 2.50 -0.01 -1.81; H -1.26 2.16 -1.81; H 1.25 -2.18 -1.81; H -2.51 -0.01 -1.81; H -1.26 -2.18 -1.81; C 1.25 0.72 -3.41; C -1.27 0.72 -3.41; C -0.01 -1.46 -3.41; C 1.25 2.17 -2.92; C 2.51 -0.01 -2.92; C -1.26 2.17 -2.92; C 1.25 -2.18 -2.92; C -2.52 -0.01 -2.92; C -1.26 -2.18 -2.92"}, "structure with a surface bond to H opened": {"found": "Apart from the search, by a relaxation that began with the atom inside such a bond. Here one C–H bond has gone from 1.10 to 3.25 Å, with that H 1.50 Å from the adatom. Any other method relaxed this structure.", "nearest_neighbours_A": "1 H at 1.50, 1 C at 1.99", "height_over_the_clean_slab's_outermost_atom_A": 0.84, "most_displaced_atom_of_the_slab": "H, by 2.15 Å, with its neighbours 1 Cu at 1.50 Å", "adatom's_Hirshfeld_moment_muB": 0.36, "atoms_around_the_adatom_A": "Cu 0.00 0.00 0.00; H 0.76 -0.43 1.22; C 0.21 -0.12 -1.97; H -1.06 2.07 -0.83; H -2.32 -0.12 -0.83; H 1.47 2.06 -0.84; H -1.05 -2.30 -0.84; C -1.05 0.61 -2.42; H 1.47 -2.30 -0.84; H 2.72 -0.12 -0.84; C 1.46 0.60 -2.42; C 0.21 -1.57 -2.42; C -1.05 2.06 -1.94; C -2.31 -0.12 -1.94; C 1.46 2.06 -1.94; C -1.05 -2.30 -1.94; C 2.72 -0.12 -1.94; C 1.47 -2.30 -1.94; C 0.21 2.79 -2.43; C -2.31 -1.57 -2.43; C 2.72 -1.57 -2.43; C -1.05 0.61 -3.98"}}, "clean_surface": {"band_edges_on_a_Γ_centred_3x3_mesh_from_the_vacuum_eV": {"r²SCAN+rVV10": [-3.81, -0.71], "HSE06+D3(BJ)": [-4.24, -0.72]}, "the_same_at_the_k_points_of_the_adatom's_runs,_which_can_miss_the_edges": {"r²SCAN+rVV10": [-3.81, -0.7], "HSE06+D3(BJ)": [-4.24, -0.72]}}, "free_atom": {"moment_muB": {"r²SCAN+rVV10": 1.0, "rev-vdW-DF2": 1.0, "PBEsol": 1.0, "HSE06+D3(BJ)": 1.0}}, "notes_on_the_results": {"doubts": ["The search's lowest site opens no bond of the surface's caps. A separate start, with the atom inside one of the surface's bonds to H, ended with one C–H bond open, 0.21 eV higher in r²SCAN+rVV10. That is only a local minimum, and other such structures, which can be far lower, weren't sought.", "The search in r²SCAN+rVV10 ended with a site or path that DFT hadn't converged and that might change a barrier."]}, "run_times": ["r²SCAN+rVV10 relaxation of a clean slab (128 atoms): 45 s on 16 vCPUs (AMD EPYC).", "search for sites and paths on the learned potential PET-MAD-S v1.6.0 (129 atoms): 65 s on 16 vCPUs (AMD EPYC).", "r²SCAN+rVV10 single points that steer the search in the DFT code, 9 runs (129 atoms): 27 to 156 s each on 16 vCPUs (AMD EPYC, Intel Xeon).", "search for sites and paths on the learned potential PET-OMat-S v1.0.0, corrected to the DFT points so far, 6 runs (129 atoms): 196 to 412 s each on 16 vCPUs (AMD EPYC, Intel Xeon).", "r²SCAN+rVV10 points that settle a minimum, and its search for lower states, in the DFT code, 8 runs (129 atoms): 109 to 535 s each on 16 vCPUs (AMD EPYC, AMD EPYC 9755, Intel Xeon).", "r²SCAN+rVV10 points that settle a saddle, and its search for lower states, in the DFT code, 4 runs (129 atoms): 187 to 824 s each on 16 vCPUs (AMD EPYC, Intel Xeon).", "search for sites between the caps, on the learned potential PET-MAD-S v1.6.0 (129 atoms): 63 s on 16 vCPUs (Intel Xeon).", "search for sites between the caps, on the learned potential PET-OMat-S v1.0.0 (129 atoms): 63 s on 16 vCPUs (Intel Xeon).", "r²SCAN+rVV10 single point of a clean slab, with the search for lower states, in the DFT code (128 atoms): 45 s on 16 vCPUs (AMD EPYC).", "r²SCAN+rVV10 states of a free atom in the DFT code (1 atoms): 30 s on 8 vCPUs (AMD EPYC).", "r²SCAN+rVV10 single point of a clean slab, for its band edges, in the DFT code (128 atoms): 9 s on one H200.", "r²SCAN+rVV10 points that settle a minimum, and its search for lower states, in the DFT code (129 atoms): 77 s on one H100.", "rev-vdW-DF2 relaxation of a clean slab, 2 runs (128 atoms): 20 to 63 s each on 16 vCPUs (AMD EPYC).", "rev-vdW-DF2 points that settle a minimum, and its search for lower states, in the DFT code (129 atoms): 69 s on one H100.", "PBEsol relaxation of a clean slab, 2 runs (128 atoms): 10 to 36 s each on 16 vCPUs (AMD EPYC).", "PBEsol points that settle a minimum, and its search for lower states, in the DFT code (129 atoms): 79 s on one H100.", "r²SCAN+rVV10 single points for the adatom's vibrations in the DFT code, 2 runs (129 atoms): 124 to 285 s each on 16 vCPUs (AMD EPYC, Intel Xeon).", "rev-vdW-DF2 single point of a clean slab, with the search for lower states, in the DFT code (128 atoms): 54 s on 16 vCPUs (AMD EPYC).", "rev-vdW-DF2 states of a free atom in the DFT code (1 atoms): 20 s on 8 vCPUs (AMD EPYC).", "rev-vdW-DF2 points that settle a saddle, and its search for lower states, in the DFT code (129 atoms): 147 s on 16 vCPUs (AMD EPYC).", "rev-vdW-DF2 points that settle a minimum, and its search for lower states, in the DFT code, 3 runs (129 atoms): 217 to 290 s each on 16 vCPUs (Intel Xeon, Intel Xeon 6975P-C).", "PBEsol single point of a clean slab, with the search for lower states, in the DFT code (128 atoms): 37 s on 16 vCPUs (AMD EPYC).", "PBEsol states of a free atom in the DFT code (1 atoms): 11 s on 8 vCPUs (AMD EPYC).", "PBEsol points that settle a saddle, and its search for lower states, in the DFT code (129 atoms): 222 s on 16 vCPUs (Intel Xeon).", "PBEsol points that settle a minimum, and its search for lower states, in the DFT code, 3 runs (129 atoms): 77 to 85 s each on 16 vCPUs (AMD EPYC, Intel Xeon 6975P-C).", "HSE06+D3(BJ) single point of a clean slab, with the search for lower states, in the DFT code (128 atoms): 29 s on one H200.", "HSE06+D3(BJ) states of a free atom in the DFT code (1 atoms): 29 s on 8 vCPUs (AMD EPYC).", "HSE06+D3(BJ) single point of a clean slab, for its band edges, in the DFT code (128 atoms): 12 s on one H200.", "HSE06+D3(BJ) single points, with the search for lower states, in the DFT code (129 atoms): 824 s on 32 vCPUs (Intel Xeon)."]}